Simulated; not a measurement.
{"formula": "Sc4FeAg3", "space_group": "P4/mmm", "property": "electric field gradients and quadrupole couplings", "method": {"name": "r²SCAN", "program": "dft", "known_error": "In our tests on 74 crystals, none a known magnet or with a U, 83 quadrupole couplings lay typically 10% from the measured ones, but small ones can be far off, and in four salts with nearly degenerate d orbitals Fe's Mössbauer splittings were mostly 1.6 to 3 times too large."}, "notes": ["The gradients are for atoms at rest. Vzz is the tensor's principal value of largest size. A coupling is the size of eQVzz/h, for the isotope's tabulated quadrupole moment Q (Stone, IAEA, INDC(NDS)-0833, 2021). A site's number counts its element's sites in the structure's order.", "The gradients are those of the magnetic state, whose order, uneven filling of the orbitals or slight distortion can give a site a gradient or an asymmetry that the structure's symmetry forbids. Where it makes a site's atoms differ, the largest is given. An NQR line leaves out the hyperfine field of that order, which would split it.", "The remaining notes are on the crystal's structure and ground state.", "r²SCAN puts the magnetic metals Cr, Fe and Co too low in energy beside many of their compounds, so one that has been made can seem unstable, most of all where that element is among its competing phases.", "r²SCAN can give a metal moments that are too large, or that the real one lacks, and can choose the wrong order."], "caution": "Some of these results are doubtful; see the notes after them.", "structure": {"cell": {"a": 3.307, "c": 13.951}, "sites": [["Sc", "2g", 0, 0, 0.11], ["Sc", "2g", 0, 0, 0.3711], ["Fe", "1c", 0.5, 0.5, 0], ["Ag", "1d", 0.5, 0.5, 0.5], ["Ag", "2h", 0.5, 0.5, 0.2428]], "relaxed_in": "r²SCAN", "starting_structure": "a calculated one from the Alexandria database"}, "values": {"sites": {"Sc1": {"Vzz_1e21_V_per_m2": 0.4, "asymmetry": 0.0, "Vzz_axis": "along c (towards a neighbouring Sc)", "isotope": "45Sc", "quadrupole_coupling_size_MHz": 2.12, "highest_NQR_line_MHz": 0.454}, "Sc2": {"Vzz_1e21_V_per_m2": -0.28, "asymmetry": 0.0, "Vzz_axis": "along c", "isotope": "45Sc", "quadrupole_coupling_size_MHz": 1.51, "highest_NQR_line_MHz": 0.323}, "Fe": {"Vzz_1e21_V_per_m2": 1.3, "asymmetry": 0.0}, "Ag1": {"Vzz_1e21_V_per_m2": -0.38, "asymmetry": 0.0}, "Ag2": {"Vzz_1e21_V_per_m2": -3.4, "asymmetry": 0.0}}}, "ground_state": {"method": "r²SCAN", "program": "dft", "energy_above_hull_meV_per_atom": 50, "magnetic_order": "ferromagnetic"}, "notes_on_the_results": {"notes": ["At Fe, Ag1 and Ag2, a coarser mesh of k-points may change the gradient by up to a quarter, or by 0.04 × 10²¹ V/m² where it is small."]}, "run_times": {"this_property": ["r²SCAN single point with electric field gradients, 2 runs (8 atoms, spin-polarised): 43 s (1,176 k-points) and 67 s (2,592 k-points) on 16 vCPUs (AMD EPYC)."]}}